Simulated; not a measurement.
{"material": "Cu(001) on LiYF₄(101) (scheelite structure)", "family": "metal films on oxides and halides", "design": {"metal": "Cu(001)", "substrate": "LiYF4(101)"}, "interface": "Cu(001) on LiYF₄(101) (scheelite structure)", "metal_structure": "fcc", "model": "A clean film on a clean face, at 0 K. It is strained to a common cell with at least six of its atoms to a layer, and never to a smaller one or a multiple of that, even where the two lattices match, so it usually meets the face at many different sites. The work of adhesion is the work to part them, or twice the metal's surface energy if that is less. The contact angle follows from it by the Young–Dupré equation.", "method": "r²SCAN+rVV10 with PAW at 450 eV, in the DFT code. The learned potential PET-MAD searched for the face's reconstruction and the film's placing, and DFT relaxed the lowest that it found, with the ceramic's lower half held and the film's outer layers rigid. There is no dipole correction. Each material's crystal and surface energy, and an insulator's band edges, were calculated once beforehand, and aren't among this design's timed runs.", "check_against_measurements": {"summary": "The work of adhesion was compared with published wetting, mostly read at second hand (Harding 1970, Ogino 1973, Li 1992, Gladkikh 2015, and others). Nearly all is of liquid drops, whose works were divided by 0.78, the median ratio of the liquids' measured tensions to the calculated surface energies. On 46 pairs, changes were 0.73 J/m² off, against 0.84 for predicting none, but changes of substrate alone were no better than predicting none, and Fe, Co and Ni on silica came out about 1 J/m² too low. So the least change is supported only for a change of metal. A single contact angle, fitted to all pairs, does better, at 0.60. Pairs that reacted in the laboratory were left out, though some are allowed here, such as Ti on MgO. The angle was not scored, and the height and the barrier are unchecked. Three pairs that were found later, on Y₂O₃ and BaTiO₃, were missed by 0.4 to 0.6 J/m², and leave those figures nearly as they are. Only 16 of the listed crystals were compared, so the rest are unchecked, as are films of Sb, Bi and compounds.", "properties": {"work of adhesion": {"bar": "missed, with an error in a change of 0.73 J/m² where at most 0.45 was allowed, and 73% of signs right where 80% were needed", "least_change_taken_as_resolved": "0.8 J/m²"}}, "failed": {"a work of adhesion's change between two substrates": "an error in a change of 0.68 J/m², against a bar of 0.45 and 0.60 for predicting no change"}}, "work_of_adhesion_J_per_m2": 0.48, "work_to_part_J_per_m2": 0.48, "work_to_part_before_sides_relax_J_per_m2": 0.56, "work_to_part_by_PET_MAD_J_per_m2": 0.35, "given_back_as_sides_relax_J_per_m2": {"film": 0.01, "ceramic": 0.06}, "contact_angle_degrees": 140, "metal_surface_energy_J_per_m2": 2.02, "ceramic_surface_energy_mean_of_both_faces_J_per_m2": 0.81, "first_layer_above_highest_ceramic_atom_angstrom": 1.91, "first_layer_to_nearest_ceramic_atom": {"Cu–F": {"least_angstrom": 2.06, "mean_angstrom": 2.9, "film_atoms": 14, "film_atoms_near_the_least": 4, "near_means_within_angstrom": 0.35}, "Cu–Li": {"least_angstrom": 2.81, "mean_angstrom": 3.27, "film_atoms": 14, "film_atoms_near_the_least": 9, "near_means_within_angstrom": 0.35}, "Cu–Y": {"least_angstrom": 3.63, "mean_angstrom": 4.03, "film_atoms": 14, "film_atoms_near_the_least": 7, "near_means_within_angstrom": 0.35}}, "in_the_top_angstrom_of_a_cell_of_the_bare_face": "2 F and 1 Li", "area_angstrom2": 91.4, "film_principal_strains": [0.0196, 0.0094], "angle_as_laid_between_film_shortest_in_plane_bond_and_face_shortest_repeat_degrees": 0.0, "k_mesh": [5, 2, 1], "electron_barrier_with_HSE06_edges_eV": 3.89, "ceramic_HSE06_gap_on_its_mesh_eV": 10.41, "barrier_range_over_the_middle_atoms_eV": 0.47, "barrier_definition": "The bulk's HSE06 conduction edge, lined up on the electrostatic potential at the slab's middle atoms, less the slab's r²SCAN+rVV10 Fermi level. The range is the span of those atoms' line-ups. That span is between single sites of a thin, relaxed slab, and isn't the mean's error. In 173 test designs the innermost atoms alone moved the mean by at most about 0.25 eV.", "bulk_HSE06_and_r2SCAN_edges_seconds_on_16_CPUs": 134, "crystals": ["LiYF₄ is indexed in I41/a, with a = 5.135 Å, c = 10.692 Å, as DFT relaxed it. It started from the Crystallography Open Database's entry 2001129, which PET-MAD relaxed first."], "structure_relaxed_by_PET_MAD": {"cell_angstrom": [[2.04, 4.712, 0.0], [-15.307, 9.424, 0.0], [0.0, 0.0, 27.008]], "elements": ["F", "F", "F", "Li", "Li", "Li", "F", "F", "F", "F", "F", "F", "F", "F", "F", "Y", "Y", "Y", "Y", "Y", "Y", "F", "F", "F", "F", "F", "F", "F", "F", "F", "Li", "Li", "Li", "F", "F", "F", "F", "F", "F", "Li", "Li", "Li", "F", "F", "F", "F", "F", "F", "F", "F", "F", "Y", "Y", "Y", "Y", "Y", "Y", "F", "F", "F", "F", "F", "F", "F", "F", "F", "Li", "Li", "Li", "F", "F", "F", "Cu", "Cu", "Cu", "Cu", "Cu", "Cu", "Cu", "Cu", "Cu", "Cu", "Cu", "Cu", "Cu", "Cu", "Cu", "Cu", "Cu", "Cu", "Cu", "Cu", "Cu", "Cu", "Cu", "Cu", "Cu", "Cu", "Cu", "Cu", "Cu", "Cu", "Cu", "Cu", "Cu", "Cu", "Cu", "Cu", "Cu", "Cu", "Cu", "Cu", "Cu", "Cu", "Cu", "Cu", "Cu", "Cu", "Cu", "Cu", "Cu", "Cu", "Cu", "Cu", "Cu", "Cu", "Cu", "Cu"], "positions_angstrom": [[1.098, 3.417, 5.5], [-5.364, 3.417, 5.5], [-9.787, 8.129, 5.5], [-3.86, 4.173, 6.134], [-8.283, 8.885, 6.134], [-12.706, 13.597, 6.134], [-0.86, 5.033, 6.428], [-7.322, 5.033, 6.428], [-11.745, 9.745, 6.428], [-2.581, 2.977, 6.702], [-7.004, 7.689, 6.702], [-11.426, 12.4, 6.702], [-3.488, 5.803, 6.956], [-7.91, 10.515, 6.956], [-14.373, 10.515, 6.956], [-0.335, 3.004, 7.017], [-4.758, 7.716, 7.017], [-11.22, 7.716, 7.017], [-1.54, 6.232, 8.127], [-8.002, 6.232, 8.127], [-12.425, 10.944, 8.127], [-4.878, 3.411, 8.118], [-9.301, 8.123, 8.118], [-13.724, 12.835, 8.118], [-1.309, 1.492, 8.408], [-5.731, 6.204, 8.408], [-10.154, 10.916, 8.408], [-1.004, 4.167, 8.845], [-5.426, 8.879, 8.845], [-11.889, 8.879, 8.845], [1.697, 4.86, 9.305], [-4.766, 4.86, 9.305], [-9.188, 9.572, 9.305], [-3.144, 5.722, 9.685], [-7.567, 10.433, 9.685], [-14.029, 10.433, 9.685], [-3.152, 2.59, 10.114], [-7.578, 7.284, 10.135], [-11.982, 11.938, 10.158], [-1.504, 3.382, 10.447], [-5.922, 8.09, 10.439], [-12.375, 8.062, 10.433], [1.236, 4.106, 10.992], [-5.266, 4.114, 10.958], [-9.728, 8.82, 10.974], [-0.573, 2.055, 11.41], [-4.983, 6.801, 11.424], [-9.426, 11.464, 11.429], [-1.331, 4.892, 11.578], [-7.835, 4.863, 11.614], [-12.328, 9.486, 11.747], [-2.685, 6.73, 11.638], [-9.173, 6.718, 11.644], [-13.621, 11.438, 11.653], [0.501, 5.253, 12.805], [-5.938, 5.255, 12.756], [-10.359, 9.955, 12.813], [-2.822, 2.391, 12.894], [-7.283, 7.076, 12.909], [-11.712, 11.764, 12.913], [-3.7, 5.318, 13.072], [-8.118, 9.955, 13.067], [-14.596, 9.994, 13.095], [1.016, 3.221, 13.43], [-3.271, 7.97, 13.417], [-9.872, 7.918, 13.402], [-2.766, 3.951, 13.825], [-7.04, 8.656, 13.769], [-13.333, 8.734, 13.431], [-1.136, 4.688, 14.182], [-7.47, 4.632, 14.216], [-11.898, 9.381, 14.347], [-4.991, 9.01, 16.179], [-3.974, 11.369, 16.249], [-6.286, 12.383, 16.264], [-8.599, 13.377, 16.179], [-10.999, 14.429, 16.209], [-13.342, 15.394, 16.196], [-15.626, 16.415, 16.265], [-17.943, 17.412, 16.203], [-7.378, 10.043, 16.283], [-9.661, 11.028, 16.234], [-11.967, 12.052, 16.258], [-12.246, 17.73, 16.165], [-14.62, 18.775, 16.19], [-16.998, 19.784, 16.233], [-4.334, 7.349, 17.935], [-3.334, 9.67, 17.939], [-5.65, 10.687, 17.951], [-7.992, 11.728, 17.954], [-10.306, 12.733, 17.938], [-12.649, 13.734, 17.928], [-14.981, 14.71, 17.934], [-17.32, 15.734, 17.939], [-4.618, 13.06, 17.95], [-6.985, 14.059, 17.955], [-9.297, 15.066, 17.943], [-11.636, 16.079, 17.934], [-13.946, 17.099, 17.93], [-16.287, 18.109, 17.934], [-4.996, 9.016, 19.727], [-3.976, 11.372, 19.727], [-6.309, 12.382, 19.727], [-8.641, 13.392, 19.727], [-10.974, 14.402, 19.727], [-13.306, 15.411, 19.727], [-15.638, 16.421, 19.727], [-17.971, 17.431, 19.727], [-7.328, 10.026, 19.727], [-9.661, 11.036, 19.727], [-11.993, 12.046, 19.727], [-12.286, 17.767, 19.727], [-14.619, 18.777, 19.727], [-16.951, 19.787, 19.727], [-4.34, 7.334, 21.508], [-3.32, 9.69, 21.508], [-5.652, 10.699, 21.508], [-7.985, 11.709, 21.508], [-10.317, 12.719, 21.508], [-12.65, 13.728, 21.508], [-14.982, 14.738, 21.508], [-17.315, 15.748, 21.508], [-4.632, 13.055, 21.508], [-6.965, 14.065, 21.508], [-9.297, 15.075, 21.508], [-11.63, 16.084, 21.508], [-13.962, 17.094, 21.508], [-16.295, 18.104, 21.508]]}, "structure_relaxed_by_DFT": {"cell_angstrom": [[2.04, 4.712, 0.0], [-15.307, 9.424, 0.0], [0.0, 0.0, 27.008]], "elements": ["F", "F", "F", "Li", "Li", "Li", "F", "F", "F", "F", "F", "F", "F", "F", "F", "Y", "Y", "Y", "Y", "Y", "Y", "F", "F", "F", "F", "F", "F", "F", "F", "F", "Li", "Li", "Li", "F", "F", "F", "F", "F", "F", "Li", "Li", "Li", "F", "F", "F", "F", "F", "F", "F", "F", "F", "Y", "Y", "Y", "Y", "Y", "Y", "F", "F", "F", "F", "F", "F", "F", "F", "F", "Li", "Li", "Li", "F", "F", "F", "Cu", "Cu", "Cu", "Cu", "Cu", "Cu", "Cu", "Cu", "Cu", "Cu", "Cu", "Cu", "Cu", "Cu", "Cu", "Cu", "Cu", "Cu", "Cu", "Cu", "Cu", "Cu", "Cu", "Cu", "Cu", "Cu", "Cu", "Cu", "Cu", "Cu", "Cu", "Cu", "Cu", "Cu", "Cu", "Cu", "Cu", "Cu", "Cu", "Cu", "Cu", "Cu", "Cu", "Cu", "Cu", "Cu", "Cu", "Cu", "Cu", "Cu", "Cu", "Cu", "Cu", "Cu", "Cu", "Cu"], "positions_angstrom": [[1.098, 3.417, 5.5], [-5.364, 3.417, 5.5], [-9.787, 8.129, 5.5], [-3.86, 4.173, 6.134], [-8.283, 8.885, 6.134], [-12.706, 13.597, 6.134], [-0.86, 5.033, 6.428], [-7.322, 5.033, 6.428], [-11.745, 9.745, 6.428], [-2.581, 2.977, 6.702], [-7.004, 7.689, 6.702], [-11.426, 12.4, 6.702], [-3.488, 5.803, 6.956], [-7.91, 10.515, 6.956], [-14.373, 10.515, 6.956], [-0.335, 3.004, 7.017], [-4.758, 7.716, 7.017], [-11.22, 7.716, 7.017], [-1.54, 6.232, 8.127], [-8.002, 6.232, 8.127], [-12.425, 10.944, 8.127], [-4.878, 3.411, 8.118], [-9.301, 8.123, 8.118], [-13.724, 12.835, 8.118], [-1.309, 1.492, 8.408], [-5.731, 6.204, 8.408], [-10.154, 10.916, 8.408], [-1.004, 4.167, 8.845], [-5.426, 8.879, 8.845], [-11.889, 8.879, 8.845], [1.697, 4.86, 9.305], [-4.766, 4.86, 9.305], [-9.188, 9.572, 9.305], [-3.144, 5.722, 9.685], [-7.567, 10.433, 9.685], [-14.029, 10.433, 9.685], [-3.153, 2.591, 10.083], [-7.583, 7.307, 10.098], [-11.98, 11.938, 10.13], [-1.505, 3.377, 10.461], [-5.92, 8.092, 10.46], [-12.368, 8.063, 10.46], [1.233, 4.091, 10.966], [-5.25, 4.101, 10.952], [-9.741, 8.805, 10.954], [-0.573, 2.043, 11.389], [-4.982, 6.794, 11.42], [-9.419, 11.454, 11.421], [-1.308, 4.911, 11.524], [-7.778, 4.904, 11.54], [-12.318, 9.494, 11.73], [-2.681, 6.727, 11.643], [-9.155, 6.714, 11.647], [-13.614, 11.433, 11.658], [0.494, 5.245, 12.792], [-5.935, 5.243, 12.766], [-10.35, 9.947, 12.812], [-2.814, 2.403, 12.852], [-7.268, 7.081, 12.885], [-11.699, 11.771, 12.876], [-3.686, 5.281, 13.02], [-8.095, 9.912, 12.996], [-14.6, 9.974, 13.053], [1.013, 3.212, 13.392], [-3.262, 7.952, 13.405], [-9.854, 7.904, 13.381], [-2.813, 3.924, 13.882], [-7.119, 8.611, 13.888], [-13.362, 8.722, 13.502], [-1.16, 4.682, 14.131], [-7.499, 4.596, 14.158], [-11.884, 9.391, 14.321], [-4.99, 9.025, 16.17], [-3.976, 11.379, 16.259], [-6.292, 12.385, 16.275], [-8.597, 13.384, 16.197], [-11.004, 14.425, 16.224], [-13.331, 15.408, 16.23], [-15.624, 16.422, 16.271], [-17.943, 17.426, 16.214], [-7.383, 10.043, 16.289], [-9.658, 11.035, 16.25], [-11.969, 12.052, 16.264], [-12.24, 17.751, 16.206], [-14.612, 18.785, 16.183], [-16.996, 19.791, 16.238], [-4.333, 7.353, 17.931], [-3.336, 9.679, 17.936], [-5.653, 10.69, 17.947], [-7.99, 11.728, 17.957], [-10.303, 12.733, 17.937], [-12.643, 13.734, 17.938], [-14.987, 14.723, 17.938], [-17.32, 15.74, 17.934], [-4.615, 13.065, 17.946], [-6.984, 14.063, 17.959], [-9.301, 15.069, 17.943], [-11.631, 16.084, 17.939], [-13.948, 17.109, 17.934], [-16.284, 18.115, 17.93], [-4.995, 9.019, 19.707], [-3.975, 11.375, 19.707], [-6.308, 12.384, 19.707], [-8.64, 13.394, 19.707], [-10.973, 14.404, 19.707], [-13.305, 15.414, 19.707], [-15.638, 16.423, 19.707], [-17.97, 17.433, 19.707], [-7.328, 10.028, 19.707], [-9.66, 11.038, 19.707], [-11.992, 12.048, 19.707], [-12.285, 17.77, 19.707], [-14.618, 18.779, 19.707], [-16.95, 19.789, 19.707], [-4.339, 7.336, 21.488], [-3.319, 9.692, 21.488], [-5.651, 10.702, 21.488], [-7.984, 11.711, 21.488], [-10.316, 12.721, 21.488], [-12.649, 13.731, 21.488], [-14.981, 14.74, 21.488], [-17.314, 15.75, 21.488], [-4.632, 13.058, 21.488], [-6.964, 14.067, 21.488], [-9.296, 15.077, 21.488], [-11.629, 16.087, 21.488], [-13.961, 17.096, 21.488], [-16.294, 18.106, 21.488]]}, "run_times": ["search of a film's placings with PET-MAD (128 atoms): 117 s on 16 vCPUs (AMD EPYC).", "r²SCAN+rVV10 relaxation of a slab, 5 runs (56 to 128 atoms): 73 to 301 s each on 16 vCPUs (AMD EPYC, Intel Xeon).", "r²SCAN+rVV10 levels of a slab (128 atoms): 136 s on 16 vCPUs (AMD EPYC)."]}